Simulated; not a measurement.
{"film": "amorphous InGaZnO₄", "defect": "one Cl in place of an O", "series": "Cl atoms in place of O in amorphous InGaZnO₄, from site to site", "method": "Plane-wave PAW DFT in our DFT code, at the one k-point (¼, ¼, ¼) and at the film's own fixed lattice. r²SCAN found the structures, with the middle of a smooth cutoff at 330 eV in the searches and then at 540 eV. HSE06, DD-PBE0 and HISS are single points at those structures, at 510 eV. DD-PBE0 has 1/ε∞ = 0.276 of exact exchange, by the film's calculated ε∞, and HISS is a double range-separated hybrid. An even number of electrons was relaxed without spin, and then tested for a lower magnetic state in r²SCAN, but not in the hybrids. \"HSE06, relaxed\" is no single point, but has each structure converged again in HSE06. At each charge DFT relaxed starting structures about the site. Where a first round of those gave a form of the wanted sort, with an even number of electrons, a learned potential proposed more. The lowest form of that sort was taken, which needn't be the lowest in the cell. Where hops were searched, it then settled, step by step, into any lower minimum that it reaches with its charge kept, either over less than 0.2 eV or, if that minimum is no hop away, by a way no higher than its lowest hop. The film wasn't annealed about it. At +1 it's the ion Cl⁻ at the chosen O's site, or within 2.5 Å of it. At −1, r²SCAN searched for a form that traps two further electrons on metals, of which one lies within 4.2 Å of that site or of the ion. Where there is none, or the level (+1/−1) lies over the conduction edge, it's a shallow donor as far as this search shows, and any such trap is at most metastable. Its starts had the ion at or beside its site, so that form and level are for an ion that has had no time to diffuse away. Parting into a neutral vacancy and a distant ion is often lower, and is estimated apart, where both were calculated. That adds the vacancy's formation energy to that of the added ion that is its cell's lowest in r²SCAN, with no interaction or barrier. Charge 0 wasn't searched, since all three traps of one electron that we tested gave it to the band in a larger cell. A formation energy has the Fermi level at the same method's conduction edge, counts Cl from ½Cl₂ and O from ½O₂ at rest, and has Kumagai and Oba's correction for a charge's images. A level (q/q′) is the Fermi level at which those charges' lowest forms tie. Unless they say otherwise, levels are counted from the same method's conduction edge in the perfect cell, with its atoms at rest, so a positive one is in the band. The valence edge is that cell's highest filled level, and a level under it means that the holes would rather be in the band. Two charges' forms may lie at different places, and what is calculated from both then includes the energy of that move. The edges are from a 2×2×2 mesh through Γ. Electrons that spread over more than a quarter of the atoms are the band's, and give no value. Atoms' charges and spins, lengths and harmonic wavenumbers are r²SCAN's, the last with all but the defect's own atoms held. A free energy adds the ideal gases, those atoms' modes and an O₂'s spin states, less the chosen O's three modes for each O of the film that those atoms include or replace, and no other change in the film's vibrations or edges. To see whether the glass itself had relaxed, each of r²SCAN's forms was undone and relaxed, which can miss a gain. A form one hop away wasn't, and may include one. It's the end of a hop that was recorded, and others may end lower. In, Ga and Zn count as bonded to O, F or N within 2.65, 2.35 and 2.5 Å, and to Cl within 0.35 more. Two anions are bonded within 2.1 Å, or 2.3 with Cl. A metal's count of O leaves out an added O₂. Its bond to O is broken or made if it passes that length by 0.15 Å on both sides. Coordinates are in Å from the middle of the defect's anions, or from the O that has most of a lone hole, as are a form's distances to the chosen site and to other forms. The film's change leaves out any atom that is added or taken out, with its bonds.", "film's_making": "The film is modelled by 8 cubic, periodic and stoichiometric cells of 168 atoms, with no surface and no hydrogen of their own. A learned potential cooled each from a melt, at 10 K/ps from 1,900 to 700 K, at no pressure. r²SCAN relaxed the cells to zero pressure, though a cube keeps a shear stress of about 1 GPa, and aged them: it put a vacancy (neutral, and +2) or a proton at each O, or a hydride beside each metal atom, relaxed, undid that and relaxed again, and kept any form that was over 0.04 eV lower with no O–O or metal–metal bond. A wider search can still find lower ones. A sputtered or ALD film isn't made so, and its structure may differ.", "known_errors": "At 30 sites of ten such defects in three compositions, r²SCAN's search was repeated with up to twice the starts and other random shakes. Of their 55 forms, 51 kept their energy within 0.05 eV. The other four differed by 0.3 to 0.5 eV (20 to 35% of r²SCAN's mean gap), two each way, so a search can miss a lower form. The two that fell were among the five traps beside F or Cl, so the level (+1/−1) may well be too high, there by 0.15 eV. In cells four times as large, relaxed again in r²SCAN at the lower cutoff and with no new search, 55 formation energies moved by 0.13 eV, and 39 levels by 0.12 (root mean squares; both about 9% of that gap). Those of charged added O, of two holes and of two trapped electrons moved by up to 0.5. At the same structures, 16 r²SCAN levels differed in VASP by 0.04 eV, and 47 formation energies by 0.08 (root mean squares; 3 and 6% of that gap). At 15 sites this defect's formation energy at +1 was higher there, by 0.13 eV (9%) on average, for a reason that we haven't traced. From each method's conduction edge, 27 two-electron levels of added O, and of N, F or Cl in an O's place, lay on average 0.60 eV higher in r²SCAN than in the RPA with G₀W₀'s edge, and 0.42 higher in HSE06 (20 and 14% of G₀W₀'s gap). DD-PBE0's and HISS's differed from the RPA's by 2 and 4% of it (root mean squares).", "lab_check": "No energy or level of this defect in an amorphous film was compared with a measurement, so those and their trends with composition are unchecked. In crystals, the enthalpies of making ZnCl₂, GaCl₃ and InCl₃ from their metals' oxides and Cl₂, with O₂ given off, were compared with measured ones, at 298 K and with r²SCAN's harmonic modes. HSE06's were 0.06 eV off for each Cl (a root mean square; 25% of these small enthalpies), within our bar of 0.2 eV, r²SCAN's 28%, DD-PBE0's 24% and HISS's 9%. HSE06's changes between metals were off by 12% of the measured changes, within our bar of 50%. None has dispersion, which would lower these open crystals, so errors may cancel there. HSE06's gap of amorphous InGaZnO₄ is 21% under measured ones, and DD-PBE0's and HISS's are 8 to 9% over.", "cell": {"atoms": "In24 Ga24 Zn24 O96", "side_Å": 12.93, "film's_density_g/cm³": 5.84}, "site": "cell 2, site 148 (In2GaZn), an O that was chosen at random, apart from its cell's others", "that_O_in_the_perfect_film": {"its_metals_(and_how_many_O_each_has)": "Ga at 1.90 Å (5 O), Zn at 2.13 Å (6 O), In at 2.18 Å (6 O), In at 2.25 Å (6 O)", "Bader_charge_e": -1.31, "electron's_potential_energy_over_the_mean_at_O_eV": -0.01, "atoms_within_3.5_Å_of_it_xyz": "O 0.00 0.00 0.00; Ga 1.48 0.93 -0.74; Zn -1.92 0.70 -0.59; In -0.86 -1.11 1.67; In 0.26 -1.68 -1.48; O 0.95 0.19 -2.48; O 0.10 -2.72 0.38; O -1.62 -0.89 -2.09; O 2.23 1.35 1.00; O -2.76 -0.30 0.92; O -1.82 2.55 0.28; O 1.09 2.76 -1.07; O 0.52 -0.68 3.21; Zn -0.83 0.54 -3.23; O -1.48 2.15 -2.28"}, "cell's_gap_eV": {"r²SCAN": 1.43, "HSE06": 2.58, "DD-PBE0": 3.53, "HISS": 3.49, "HSE06, relaxed": 2.64}, "calculated_static_permittivity_in_the_correction": 13.1, "charges": [{"charge": "+1", "starting_structures": "35", "it_is": "a chloride ion", "its_anions": [{"atom": "Cl", "its_metals_(and_how_many_O_each_has)": "Zn at 2.39 Å (4 O), In at 2.53 Å (5 O)", "Bader_charge_e": -0.67}], "from_the_chosen_site_Å": 1.11, "film's_change": {"furthest_move": "O by 1.43 Å", "move_over_0.5_Å": "5 O, 2 Ga and 1 Zn", "bonds_broken": "3 Zn–O", "bonds_made": "3 Ga–O and 2 Zn–O"}, "atoms_within_3.5_Å_xyz": "Cl 0.00 0.00 0.00; Zn -1.95 -0.40 -1.32; In -0.81 -2.06 1.23; O 2.73 0.76 -0.11; O -2.63 -1.32 0.28; Ga 2.32 0.57 -1.90; O 1.24 2.12 -1.82; Ga -0.56 2.64 -1.67; O -1.33 1.16 -2.67; O 0.65 -1.67 2.74; In 1.90 2.67 0.31; Zn 1.42 0.21 2.98; O 1.48 2.00 2.23; O 1.31 -0.62 -3.01; O 0.33 -3.35 -0.25; O -1.23 -1.73 -2.65; In 0.67 -2.53 -2.17", "its_own_atoms'_wavenumbers_cm⁻¹": [276, 204, 94], "formation_energy_eV": {"r²SCAN": 1.32, "HSE06": 1.62, "DD-PBE0": 2.0, "HISS": 2.08, "HSE06, relaxed": 1.65}, "of_which_the_images'_correction_in_r²SCAN_eV": 0.06, "to_add_for_a_free_energy_eV": {"against": "1 bar of Cl₂ and 0.2 bar of O₂"}}, {"charge": "−1", "starting_structures": "47, of which 32 shared their charge with a band, or had no bond to hold it", "it_is": "a chloride ion, with two electrons trapped near it", "its_anions": [{"atom": "Cl", "its_metals_(and_how_many_O_each_has)": "Zn at 2.49 Å (4 O), In at 2.76 Å (5 O), In at 2.99 Å (5 O)", "Bader_charge_e": -0.72}], "trapped_electrons": {"of_the_highest_filled_level": "Ga with 4 O has 17% (and gains 0.49 e), In with 5 O has 15% (and gains 0.46 e)", "closest_of_those_metals": "Ga–In at 2.70 Å, against 2.98 in the perfect film"}, "from_the_chosen_site_Å": 2.04, "film's_change": {"furthest_move": "O by 1.49 Å", "move_over_0.5_Å": "1 O and 1 Ga", "bonds_broken": "1 Zn–O", "bonds_made": "1 Ga–O"}, "atoms_within_3.5_Å_xyz": "Cl 0.00 0.00 0.00; Zn -1.34 -1.01 -1.85; In -0.25 -2.67 0.63; O -2.10 -1.92 -0.25; Ga 0.01 1.98 -2.18; Zn 2.32 -0.46 1.79; In -1.26 2.67 0.47; O 2.98 -0.19 -0.22; Zn -2.74 -0.51 1.11; O 2.17 1.50 1.70; O 0.60 3.04 -0.61; Ga 2.33 -0.63 -2.04; O -2.37 1.26 1.69; O 1.86 1.25 -2.27; In 2.47 2.00 -0.29; O -1.80 2.17 -1.55; O 1.25 -2.20 2.07; O -1.46 -1.88 2.28; O -0.78 0.55 -3.19", "its_own_atoms'_wavenumbers_cm⁻¹": [226, 174, 147], "trapped_electrons'_Kohn–Sham_level_from_the_conduction_edge_eV": {"r²SCAN": 0.09, "HSE06": -0.33, "DD-PBE0": -1.11, "HISS": -0.66, "HSE06, relaxed": -0.58}, "formation_energy_eV": {"r²SCAN": 2.8, "HSE06": 2.81, "DD-PBE0": 2.46, "HISS": 2.91, "HSE06, relaxed": 2.75}, "of_which_the_images'_correction_in_r²SCAN_eV": 0.08, "to_add_for_a_free_energy_eV": {"against": "1 bar of Cl₂ and 0.2 bar of O₂"}}], "between_the_charges'_forms_in_r²SCAN_Å": {"+1 and −1": 0.9}, "levels_from_the_conduction_edge_eV": {"(+1/−1)": {"r²SCAN": 0.74, "HSE06": 0.59, "DD-PBE0": 0.23, "HISS": 0.42, "HSE06, relaxed": 0.55}}, "stablest_of_these_charges_at_the_conduction_edge,_before_any_hop": {"r²SCAN": "+1", "HSE06": "+1", "DD-PBE0": "+1", "HISS": "+1", "HSE06, relaxed": "+1"}, "those_methods_agree_on_it": true, "formation_energy_of_this_site's_bare_vacancy,_before_any_settling_elsewhere,_by_charge_eV": {"+2": {"r²SCAN": 3.65, "HSE06": 3.86, "DD-PBE0": 4.7, "HISS": 4.91, "HSE06, relaxed": 3.92}, "0": {"r²SCAN": 3.95, "HSE06": 3.76, "DD-PBE0": 3.83, "HISS": 4.26, "HSE06, relaxed": 3.75}}, "energy_of_filling_it_from_½Cl₂,_with_electrons_at_the_conduction_edge_eV": {"from charge 0 to +1": {"r²SCAN": -2.63, "HSE06": -2.13, "DD-PBE0": -1.83, "HISS": -2.17, "HSE06, relaxed": -2.1}, "from charge +2 to +1": {"r²SCAN": -2.32, "HSE06": -2.24, "DD-PBE0": -2.7, "HISS": -2.83, "HSE06, relaxed": -2.27}}, "if_it_parts_into_that_vacancy_and_a_distant_ion": {"added_ions_compared_in_this_cell": 2, "formation_energy_of_the_lowest_at_−1_eV": {"r²SCAN": -1.12, "HSE06": -0.79, "DD-PBE0": -1.21, "HISS": -1.09, "HSE06, relaxed": -0.82}, "its_sum_with_the_neutral_vacancy's_eV": {"r²SCAN": 2.83, "HSE06": 2.96, "DD-PBE0": 2.62, "HISS": 3.16, "HSE06, relaxed": 2.93}, "that_sum_over_the_searched_form_at_−1_eV": {"r²SCAN": 0.02, "HSE06": 0.15, "DD-PBE0": 0.15, "HISS": 0.25, "HSE06, relaxed": 0.18}, "level_(+1/−1)_with_that_sum,_from_the_conduction_edge_eV": {"r²SCAN": 0.75, "HSE06": 0.67, "DD-PBE0": 0.31, "HISS": 0.54, "HSE06, relaxed": 0.64}}, "notes": ["At charge −1 the ion lies 2.0 Å from its site, so that form may be better seen as an added ion near a neutral vacancy.", "At charge +1, the film doesn't go back once the defect is undone, but in r²SCAN stays 0.08 eV over where it began.", "At charge −1, in r²SCAN, the highest filled level lies over the conduction edge or within 0.3 eV of it, so in a larger cell the band may take its electrons.", "At charge −1, the film doesn't go back once the defect is undone, but in r²SCAN stays 0.08 eV over where it began.", "In r²SCAN, HSE06, DD-PBE0, HISS and relaxed HSE06 it's a shallow donor here, unless the ion can leave its site behind, and this form at −1 is at most metastable."], "note_on_the_runs": "A run of rough relaxations has up to four, with the time of all and the steps of the longest.", "run_times": ["rough r²SCAN relaxations of a search, in our DFT code, 40 runs (168 atoms): 65 to 2,739 s each on 4 vCPUs (AMD EPYC, Intel Xeon).", "relaxations with a learned potential, and not DFT (168 atoms): 7 s on one shared H100.", "r²SCAN relaxation and single point, in our DFT code, 5 runs (168 atoms): 148 to 550 s each on 8 vCPUs (AMD EPYC, Intel Xeon).", "single points in HSE06, DD-PBE0, HISS, with the search for lower states, in our DFT code, 3 runs (168 atoms): 45 to 65 s each on one H100.", "HSE06 relaxation and single point, in our DFT code, 2 runs (168 atoms): 28 to 31 s each on one H100.", "r²SCAN force constants by finite differences, in our DFT code, 3 runs (168 atoms): 171 to 344 s each on 8 vCPUs (AMD EPYC, Intel Xeon).", "the molecule Cl₂ in each method, with its modes, in our DFT code (2 atoms): 143 s on 8 vCPUs (AMD EPYC).", "the molecule O₂ in each method, in our DFT code (2 atoms): 231 s on 8 vCPUs (AMD EPYC).", "HSE06 relaxation and single point, in our DFT code (168 atoms): 28 s on one H200.", "single points in r²SCAN, HSE06, DD-PBE0, HISS, with the search for lower states, in our DFT code (168 atoms): 114 s on one H200.", "single points in HSE06, with the search for lower states, in our DFT code (168 atoms): 34 s on one H200."]}